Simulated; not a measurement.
{"material": "amorphous SiO₂/largely crystalline HfO₂ with an oxide layer of 75% P and 25% Ge", "family": "dipole layers between amorphous silica and largely crystalline hafnia", "design": {"dopant": "P", "codopant": "Ge", "share": 25}, "added_cations_1e14_per_cm2": {"Ge": 1.81, "P": 5.44}, "method": "Learned potentials made this structure. NEP89 quenched the two films, and PET-MAD relaxed them, and then, with every mass set to 25 u, melted the middle of the stack at 5000 K, held it at 3200 K for 4.5 ps, cooled it to 1400 K in 9 ps and then to 100 K, and relaxed it. r²SCAN at 500 eV (PAW, Γ point, dipole correction) then relaxed it for up to 12 steps, towards 0.12 eV/Å. Atoms tagged 0 stayed where the potentials put them, and those tagged 2 moved as one body. The undoped stacks' and crystalline oxides' values were calculated beforehand in the DFT code, with the same PAW files. A threshold shift is the vacuum step of a blank, which is the same stack with a layer of HfO₂, less this stack's. In trials with P alone, no chain of bonds joined the silica to the hafnia in 3 of 16 cells. The shift of such a cell is that of two separate faces with the oxide between them, and not of a bonded gate stack.", "check_against_measurements": "This method missed its check: for six elements, differences between mean shifts were 0.32 V off, where 0.25 was allowed and predicting no change gives 0.44. That supports a large change's direction, and not its size. The other quantities are unchecked. No measured shift was compared for Ge. No measured shift was compared for P.", "limits": "There is no silicon channel, gate metal or fixed charge, and the layer was put at the interface by hand. The potentials have no explicit long-range electrostatics. PET-MAD's energies favour large dipoles more than r²SCAN's do, so it probably exaggerates differences between layers. The slab's free faces can set its gap. The melt's height is fixed by an assumed volume for each oxide, which the added thickness mostly repeats.", "note": "This is one small glass. Its step scatters from glass to glass by 0.6 to 1.2 V, depending on the layer, so only the mean of many is a prediction. A state's shares are as the DFT code divides it among the atoms, and another division would give other shares.", "zero_of_the_shifts": "The blank only adds HfO₂ to HfO₂, which should shift nothing, yet its vacuum step lies 0.26 ± 0.05 V from that of the stack with no layer, for an unknown cause. So the zero of these shifts is unsure by about that much, and those from the blank were mostly more negative than the measured ones. This layer's mean shift is negative from the blank and positive from the stack with no layer, so the calculation doesn't show which way it moves a threshold.", "threshold_shift_of_all_cells_V": {"mean": -0.185, "standard_error": 0.107, "cells": 119, "mean_from_the_stack_with_no_layer": 0.08}, "r2SCAN": {"vacuum_step_hafnia_less_silica_eV": 1.535, "slab_gap_eV": 2.687, "highest_filled_state_shares": {"O": 0.96, "Si": 0.0, "Hf": 0.04, "P": 0.0, "Ge": 0.0}, "lowest_empty_state_shares": {"O": 0.69, "Si": 0.3, "Hf": 0.01, "P": 0.0, "Ge": 0.0}, "threshold_shift_V": -2.331, "largest_force_left_eV_per_angstrom": 0.633, "dopants": {"Ge": {"effective_coordination_number": 4.21, "oxygen_bond_angstrom": 1.782, "share_of_its_oxygens_on_Si": 0.22, "share_of_its_oxygens_on_Hf": 0.67}, "P": {"effective_coordination_number": 3.95, "oxygen_bond_angstrom": 1.539, "share_of_its_oxygens_on_Si": 0.21, "share_of_its_oxygens_on_Hf": 0.79}}, "Si_O_Si_bridges": 44, "oxygens_on_one_Si": 8, "O_O_bonds": 0}, "structure_from_the_learned_potentials": {"cell_angstrom": [10.5, 10.5, 30.0], "elements": "O Si O O Si O O O Si O O O Si Si O O Si O O Si Si Si O O O O O O O Si Si O O Si O Si Si O Si O O O O O O O Si O O Si O Si O Si O Si O O O Si O O O Si O O Si Si O O O O O O Hf O O Hf O Hf O Hf O O Hf O O O O O O Hf O O Hf Hf O O Hf O Hf O O O O O O Hf Hf Hf O Hf O Hf Hf O Hf O O O O Hf O O O Hf Hf O O Hf O O O Hf O O Hf O O O Hf O O O O P O P O Ge P P O O O O P P O O O O O Ge O O O O O O O", "tags": "111010011110011110000000011011011100110100001000111110100110100100001011222122221211212122112121111122112111112221121122112212211222121112221221111111111111111111111111111", "positions_angstrom": [[0.248, 8.053, 12.406], [0.004, 9.437, 11.621], [5.975, 6.189, 9.153], [5.727, 4.44, 7.349], [4.072, 8.089, 11.745], [9.86, 3.636, 5.95], [4.069, 10.345, 7.688], [7.584, 7.817, 10.519], [10.396, 0.099, 14.401], [6.875, 3.875, 9.729], [5.549, 7.733, 12.307], [3.89, 1.062, 5.346], [5.192, 7.603, 6.134], [6.105, 1.027, 11.093], [1.011, 4.496, 10.013], [3.254, 5.684, 9.114], [1.636, 5.843, 9.24], [2.062, 2.992, 5.698], [9.553, 6.292, 6.108], [6.739, 4.906, 8.507], [4.602, 10.347, 6.143], [10.162, 10.208, 6.576], [0.714, 2.523, 7.886], [4.682, 3.587, 5.262], [3.867, 2.398, 7.604], [7.916, 8.617, 13.075], [2.503, 1.272, 12.2], [0.279, 1.008, 5.778], [8.888, 2.234, 9.194], [8.482, 8.629, 9.418], [3.622, 2.554, 5.985], [1.299, 7.044, 10.273], [3.803, 9.645, 12.281], [6.903, 8.51, 11.824], [6.201, 0.14, 6.31], [4.479, 6.776, 8.977], [1.309, 6.962, 11.889], [0.576, 1.609, 10.339], [4.22, 1.172, 8.63], [3.009, 1.047, 9.672], [7.399, 4.626, 5.374], [4.439, 8.884, 5.436], [8.222, 4.952, 7.821], [5.248, 6.187, 5.339], [5.526, 1.277, 9.586], [1.017, 6.368, 7.815], [5.783, 4.693, 5.757], [9.318, 7.638, 8.443], [0.402, 3.092, 12.586], [0.191, 4.292, 11.441], [1.439, 9.769, 10.91], [1.9, 0.796, 10.753], [10.224, 0.005, 12.794], [8.778, 4.847, 6.274], [6.483, 9.993, 11.311], [7.301, 9.563, 6.813], [8.658, 9.953, 6.034], [9.126, 4.078, 11.082], [2.851, 7.218, 12.361], [10.303, 7.266, 7.199], [7.376, 1.984, 11.351], [10.142, 0.188, 8.13], [4.367, 7.405, 7.504], [8.103, 3.048, 10.353], [7.586, 9.566, 8.416], [0.325, 8.695, 6.545], [10.347, 1.604, 8.897], [0.586, 2.57, 6.27], [0.661, 5.556, 12.336], [6.732, 8.081, 6.411], [9.409, 9.504, 10.444], [4.186, 7.919, 10.132], [8.829, 9.452, 22.724], [5.33, 6.729, 22.923], [1.83, 8.203, 24.309], [7.07, 5.392, 21.114], [3.572, 1.808, 24.733], [0.076, 0.367, 23.203], [5.323, 4.2, 22.727], [0.076, 5.616, 23.21], [7.415, 3.077, 19.957], [5.332, 8.202, 24.314], [2.412, 5.038, 18.675], [0.089, 5.131, 17.075], [7.078, 0.365, 23.21], [1.938, 2.272, 19.99], [7.076, 1.805, 24.738], [4.081, 7.586, 20.53], [0.08, 9.498, 24.676], [1.828, 6.729, 22.921], [8.25, 9.438, 19.114], [0.423, 1.978, 18.661], [1.826, 1.479, 22.917], [6.954, 8.122, 20.806], [8.824, 2.952, 24.314], [2.257, 0.659, 16.221], [1.593, 2.591, 16.942], [3.329, 9.14, 16.361], [5.373, 10.051, 16.88], [4.714, 2.481, 19.666], [1.824, 2.951, 24.31], [7.083, 9.499, 24.686], [3.693, 0.098, 21.011], [8.883, 10.473, 15.026], [3.579, 7.059, 24.733], [5.147, 7.717, 16.657], [5.227, 5.359, 18.915], [5.221, 9.154, 20.746], [3.528, 1.022, 19.295], [6.901, 6.354, 16.83], [0.076, 1.804, 24.734], [3.578, 5.616, 23.208], [8.829, 6.729, 22.922], [7.582, 2.352, 15.939], [2.038, 4.566, 16.646], [8.826, 1.482, 22.921], [1.66, 4.242, 20.539], [3.543, 5.087, 20.941], [3.582, 9.501, 24.684], [0.081, 7.056, 24.737], [10.4, 3.741, 19.486], [8.863, 4.981, 20.352], [5.335, 9.45, 22.728], [5.328, 1.478, 22.924], [6.762, 0.319, 21.056], [8.831, 8.203, 24.311], [7.077, 5.614, 23.211], [0.188, 5.481, 21.14], [6.229, 9.957, 15.047], [3.577, 0.365, 23.207], [7.067, 4.247, 24.688], [1.834, 9.45, 22.723], [3.198, 7.52, 18.244], [5.324, 2.953, 24.312], [9.488, 1.098, 19.558], [8.998, 7.044, 19.872], [5.668, 4.037, 20.451], [8.818, 4.202, 22.73], [7.081, 7.055, 24.738], [1.824, 4.2, 22.727], [7.555, 1.004, 19.444], [0.069, 4.247, 24.684], [3.573, 4.25, 24.685], [5.624, 5.395, 15.508], [7.845, 7.708, 15.751], [5.342, 3.92, 15.791], [6.234, 3.526, 17.016], [9.196, 4.552, 17.111], [1.744, 0.374, 18.143], [7.704, 9.113, 14.756], [7.877, 8.044, 19.59], [0.088, 3.023, 14.129], [0.898, 4.08, 14.826], [5.195, 10.058, 18.886], [5.99, 2.942, 14.753], [3.839, 3.744, 15.971], [3.58, 7.651, 16.766], [3.742, 0.586, 12.87], [8.293, 4.879, 15.912], [8.351, 5.17, 18.248], [4.971, 1.338, 12.278], [3.565, 0.68, 14.338], [2.89, 6.505, 16.028], [3.787, 6.231, 19.454], [6.981, 7.479, 18.44], [9.095, 2.855, 14.379], [7.033, 0.922, 17.248], [0.652, 1.606, 14.597], [0.978, 9.824, 15.263], [4.082, 1.018, 17.052], [9.201, 2.971, 17.192]]}, "structure_after_r2SCAN": {"cell_angstrom": [10.5, 10.5, 30.0], "elements": "O Si O O Si O O O Si O O O Si Si O O Si O O Si Si Si O O O O O O O Si Si O O Si O Si Si O Si O O O O O O O Si O O Si O Si O Si O Si O O O Si O O O Si O O Si Si O O O O O O Hf O O Hf O Hf O Hf O O Hf O O O O O O Hf O O Hf Hf O O Hf O Hf O O O O O O Hf Hf Hf O Hf O Hf Hf O Hf O O O O Hf O O O Hf Hf O O Hf O O O Hf O O Hf O O O Hf O O O O P O P O Ge P P O O O O P P O O O O O Ge O O O O O O O", "tags": "111010011110011110000000011011011100110100001000111110100110100100001011222122221211212122112121111122112111112221121122112212211222121112221221111111111111111111111111111", "positions_angstrom": [[0.306, 8.09, 12.382], [0.045, 9.457, 11.58], [5.977, 6.189, 9.134], [5.727, 4.44, 7.349], [4.122, 8.089, 11.75], [9.86, 3.636, 5.95], [4.069, 10.345, 7.688], [7.596, 7.788, 10.479], [10.607, 0.097, 14.322], [6.886, 3.878, 9.725], [5.599, 7.738, 12.293], [3.89, 1.062, 5.346], [5.192, 7.603, 6.134], [6.162, 1.002, 11.004], [1.03, 4.505, 9.959], [3.27, 5.674, 9.088], [1.656, 5.855, 9.229], [2.062, 2.992, 5.698], [9.553, 6.292, 6.108], [6.739, 4.906, 8.507], [4.602, 10.347, 6.143], [10.162, 10.208, 6.576], [0.714, 2.523, 7.886], [4.682, 3.587, 5.262], [3.867, 2.398, 7.604], [8.038, 8.643, 12.959], [2.526, 1.242, 12.182], [0.279, 1.008, 5.778], [8.894, 2.254, 9.15], [8.488, 8.63, 9.418], [3.622, 2.554, 5.985], [1.344, 7.062, 10.25], [3.851, 9.655, 12.236], [6.954, 8.504, 11.8], [6.201, 0.14, 6.31], [4.479, 6.776, 8.977], [1.346, 6.983, 11.871], [0.59, 1.606, 10.318], [4.22, 1.172, 8.63], [3.036, 1.08, 9.682], [7.399, 4.626, 5.374], [4.439, 8.884, 5.436], [8.222, 4.952, 7.821], [5.248, 6.187, 5.339], [5.583, 1.266, 9.495], [1.017, 6.368, 7.815], [5.783, 4.693, 5.757], [9.318, 7.638, 8.443], [0.534, 3.094, 12.461], [0.226, 4.308, 11.389], [1.462, 9.755, 10.802], [1.909, 0.789, 10.74], [10.377, 0.089, 12.703], [8.778, 4.847, 6.274], [6.506, 9.966, 11.221], [7.301, 9.563, 6.813], [8.658, 9.953, 6.034], [9.157, 4.084, 11.043], [2.891, 7.215, 12.342], [10.303, 7.266, 7.199], [7.428, 1.952, 11.296], [10.142, 0.188, 8.13], [4.367, 7.405, 7.504], [8.128, 3.055, 10.334], [7.586, 9.566, 8.416], [0.325, 8.695, 6.545], [10.347, 1.604, 8.897], [0.586, 2.57, 6.27], [0.657, 5.588, 12.268], [6.732, 8.081, 6.411], [9.421, 9.507, 10.427], [4.209, 7.912, 10.128], [9.224, 9.763, 22.451], [5.725, 7.04, 22.65], [2.226, 8.514, 24.036], [7.437, 5.695, 20.812], [3.967, 2.118, 24.46], [0.472, 0.678, 22.93], [5.718, 4.511, 22.453], [0.472, 5.927, 22.937], [7.641, 3.3, 19.663], [5.727, 8.513, 24.04], [2.746, 5.232, 18.388], [0.288, 5.4, 16.831], [7.473, 0.676, 22.937], [2.233, 2.549, 19.792], [7.471, 2.116, 24.465], [4.561, 7.881, 20.212], [0.475, 9.809, 24.403], [2.223, 7.04, 22.648], [8.583, 9.732, 18.736], [0.694, 2.254, 18.507], [2.222, 1.79, 22.644], [7.394, 8.449, 20.54], [9.219, 3.263, 24.041], [2.457, 0.857, 16.1], [1.848, 2.84, 16.771], [3.587, 9.392, 16.221], [5.606, 10.325, 16.666], [4.929, 2.854, 19.445], [2.219, 3.262, 24.037], [7.478, 9.81, 24.413], [4.078, 0.385, 20.753], [9.169, 10.286, 14.973], [3.974, 7.37, 24.46], [5.323, 7.886, 16.582], [5.568, 5.703, 18.55], [5.646, 9.468, 20.496], [3.825, 1.336, 19.087], [6.914, 6.365, 16.843], [0.471, 2.115, 24.461], [3.973, 5.927, 22.935], [9.224, 7.04, 22.649], [7.747, 2.824, 15.748], [2.247, 4.807, 16.457], [9.222, 1.793, 22.648], [2.025, 4.525, 20.305], [3.907, 5.414, 20.642], [3.977, 9.812, 24.411], [0.476, 7.367, 24.464], [10.725, 4.055, 19.275], [9.28, 5.37, 20.142], [5.73, 9.76, 22.455], [5.723, 1.789, 22.651], [7.135, 0.61, 20.78], [9.226, 8.514, 24.038], [7.472, 5.925, 22.938], [0.615, 5.838, 20.866], [6.47, 9.991, 14.884], [3.972, 0.676, 22.934], [7.462, 4.558, 24.414], [2.229, 9.761, 22.45], [3.313, 7.763, 18.08], [5.719, 3.264, 24.039], [9.782, 1.392, 19.427], [9.392, 7.367, 19.533], [6.032, 4.322, 20.22], [9.213, 4.512, 22.456], [7.476, 7.366, 24.465], [2.219, 4.511, 22.454], [7.871, 1.262, 19.154], [0.464, 4.558, 24.41], [3.968, 4.561, 24.411], [5.77, 5.717, 15.112], [7.98, 7.602, 15.596], [5.452, 4.263, 15.407], [6.281, 3.98, 16.729], [9.438, 4.744, 16.943], [1.977, 0.618, 17.991], [7.908, 9.044, 14.696], [8.241, 8.347, 19.274], [0.211, 3.077, 14.012], [0.988, 4.172, 14.653], [5.582, 10.405, 18.647], [6.153, 3.232, 14.472], [3.957, 4.035, 15.543], [3.762, 7.896, 16.617], [3.821, 0.611, 12.788], [8.46, 4.899, 15.753], [8.592, 5.378, 18.068], [4.996, 1.366, 12.11], [3.784, 0.793, 14.249], [3.062, 6.785, 15.839], [4.127, 6.541, 19.192], [7.298, 7.752, 18.191], [9.202, 2.935, 14.177], [7.245, 1.307, 16.946], [0.737, 1.679, 14.544], [1.325, 9.921, 15.068], [4.297, 1.285, 16.849], [9.493, 3.17, 17.067]]}, "run_times": ["melt and quench of 2 cells with the learned potential PET-MAD, 64 runs (171 atoms): 2,592 to 8,457 s each on 4 vCPUs (AMD EPYC, Intel Xeon).", "r²SCAN relaxation, 127 runs (171 atoms): 116 to 1,870 s each on 16 vCPUs (AMD EPYC, Intel Xeon).", "HSE06 single point, 4 runs (171 atoms): 499 to 594 s each on 16 vCPUs (AMD EPYC)."]}